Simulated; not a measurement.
{"formula": "Ge2TeSe", "space_group": "R3m", "property": "point defect", "of": {"defect": "Ga on Ge's site", "site": ["Ge", "3a", 0, 0, 0.17]}, "method": {"name": "r²SCAN+rVV10 supercell at one k-point, searched from several starting structures in PBEsol, corrected for its size, and set against HSE06's band edges", "program": "VASP 6.6.1, with our DFT code for the band edges and the permittivity, and pydefect 0.10.1 for the correction", "known_error": "Twenty donors' levels were 0.15 eV from measured ones on average, but the seven deeper than 0.1 eV were 0.4 off and the worst 1.4; formation energies were 0.5 eV off for Schottky and Frenkel pairs, nearly all in halides, and a like calculation of neutral oxygen vacancies was 0.8 eV off."}, "notes": ["Only the nearest neighbours are listed, so longer bonds may be left out.", "The remaining notes are on the crystal's structure and ground state.", "With spin–orbit coupling a gap in r²SCAN+rVV10 is usually too narrow, so it needn't be nearer the real one than the gap without."], "caution": "Some of these results are doubtful; see the notes after them.", "values": {"host_band_gap_eV": 0.45, "stable_charges": [0, -1], "transition_levels": [{"charges": "0/-1", "above_valence_band_eV": 0.01, "below_conduction_band_eV": 0.44, "kind": "shallow acceptor"}], "formation_energy_with_fermi_level_at_valence_band_top_eV": {"0": 0.8, "-1": 0.81}, "formation_energy_with_fermi_level_in_mid_gap_eV": 0.59, "growth_for_these_energies": {"favours_the_defect": "most", "chemical_potentials_from_elements_at_0_K_eV": {"Ga": -1.01, "Ge": 0.0}, "in_equilibrium_with": ["the phases into which the crystal would decompose, in its place", "elemental Ge", "solid GeSe from Alexandria", "solid Ga₂Se₃ from the Materials Project"]}}, "structure": {"cell": {"a": 3.941, "c": 23.933}, "sites": [["Ge", "3a", 0, 0, 0], ["Ge", "3a", 0, 0, 0.17], ["Te", "3a", 0, 0, 0.5681], ["Se", "3a", 0, 0, 0.3864]], "relaxed_in": "r²SCAN+rVV10", "starting_structure": "a calculated one from the Alexandria database"}, "ground_state": {"method": "r²SCAN+rVV10", "program": "our DFT code", "energy_above_hull_meV_per_atom": 85, "magnetic_order": "none"}, "notes_on_the_results": {"notes": ["Charges from +1 to −1 were calculated, in a supercell of 48 atoms whose images lie 11.4 Å apart. There, at one mean-value k-point, away from Γ, VASP relaxed nine defect structures with PBEsol, and then, with r²SCAN+rVV10, the best at each charge that the defect held. A relaxation stops, often at its first step in the second functional, once it is predicted to gain under 4 meV more in the first or 8 meV in the second, and that gain is counted. One that runs out of steps may have up to 50 meV left. The size correction (after Kumagai and Oba) uses a static permittivity of 16 to 26 by axis. Of two sites it is on the one that is lowest at a charge of −1, by 0.02 eV in PBEsol. Its other charges were started only there, and on another site its levels may differ.", "Aligned by the mean electrostatic potential, HSE06's valence-band top lies 0.04 eV below r²SCAN+rVV10's, and its conduction-band bottom 0.15 eV above r²SCAN+rVV10's, whose gap is 0.26 eV with the supercell's settings. These values leave out spin–orbit coupling, which narrows the ground state's gap by 0.14 eV. Unless it is said below, a deep level stays put while those edges move, so its depth changes by that edge's shift.", "The level (0/−1) is shallow: no deeper state of its hole was found by a search that began in PBEsol, and a hydrogen-like model with a calculated band mass of 0.4 free-electron masses binds it by roughly 0.011 eV.", "At a charge of −1, it has 3 Te at 2.94 to 3.01 Å and 3 Se at 3.27 to 3.43 Å, where Ge had 3 Te at 2.75 Å and 1 Se at 3.61 Å, and lies 0.4 Å off the site.", "These energies put the crystal 85 meV per atom above its competing phases of other formulas, so it is taken as level with them, which narrows the chemical potentials' range or fixes them.", "With the Fermi level at the valence-band top, the formation energy is 1.34 eV at a charge of +1. By these runs that charge is never stable, and in a larger cell the defect may not keep it.", "No growth is in equilibrium with so unstable a crystal. Its own atoms' chemical potentials are on average 0.09 eV higher than those that are used, and one element's may be many times that, which would shift the formation energies, but not the levels.", "The remaining notes are on the crystal's structure and ground state.", "Another structure of this formula, one from the Materials Project in space group R-3m, whose strongest bonds, judged by their lengths, form a three-dimensional network, lies 11 meV per atom below the crystal.", "In r²SCAN+rVV10, a gap as narrow as this crystal's is often half the real one, or less."]}, "run_times": {"this_property": ["Our DFT code, r²SCAN single point, 2 runs (4 atoms): 5 s (100 k-points) and 7 s (432 k-points) on 4 vCPUs (AMD EPYC).", "Our DFT code, r²SCAN single point with band energies, 6 runs (4 atoms, 256 k-points): from 6 s (bands at 23 k-points) to 10 s (bands at 152 k-points) on 4 vCPUs (AMD EPYC), summing to 45 s.", "Our DFT code, HSE06 single point with band energies (4 atoms, 196 k-points, bands at 6 k-points): 80 s on 16 vCPUs (AMD EPYC).", "Our DFT code, r²SCAN DFPT Γ-point phonons, permittivity and Born charges with their ground state (4 atoms, 256 k-points, 864-point k-mesh for the density and further k-points of its own for the field's response): 37 s on 16 vCPUs (AMD EPYC).", "pydefect, finite-size charge corrections, 9 runs: 2 to 3 s each on 4 vCPUs (AMD EPYC), summing to 24 s.", "Its runs, timed or not, include those on the perfect crystal, and any on an element, but not those behind its hull of competing phases."]}}